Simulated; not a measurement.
{"formula": "Ba4RhI4", "space_group": "C2/m", "property": "orbital make-up of the electronic states", "method": {"name": "r²SCAN+rVV10, with Löwdin's projections of the states", "program": "our DFT code", "known_error": "In our tests on 61 crystals, our DFT code and VASP agreed within 0.05 eV on a centre and 1 point on a share nine times in ten, but another choice of orbitals often changes a share by 10 to 60% of itself, and typically moves a centre by 0.1 eV, or by 0.3 for an early metal's d and 0.7 for a metal's p."}, "notes": ["Our DFT code projects the states on free atoms' orbitals, made orthogonal by Löwdin's method, and our own script averages over energy, so counts and shares are approximate.", "A shell's centre is the mean energy of the middle 80% of its filled states, over all its element's atoms, and its marks are the means around their 10% and 90% points. Its count includes its share of the bonds, so a formally empty shell has one too.", "Energies are from the Fermi level, and states are counted down to −12 eV, or −17 for Ba 5p and I 5p. A shell may have gaps between its marks, so its centre is a mean and needn't be a level. Weight in a distant band can pull a mark far out, and the centre too.", "Densities of states are of both spins, and are converged to about 5%, except beside narrow peaks and in dips. Those at the Fermi level are averaged over about 0.1 eV, so beside a steep edge they take in its tail.", "The rest of the states lies in shells that aren't named, such as most elements' outer s, or in no orbital, as between the atoms. Most metals' empty p shells aren't projected on, so their neighbours' counts and shares take in part of that weight.", "The empty d shell of Ba is projected on for the shares, and not for the counts.", "The d shell of Ba is wide enough to take in part of the neighbours' states, so its weight at the Fermi level can be too high.", "These states are calculated without spin–orbit coupling, which would split Ba 5p and I 5p."], "structure": {"cell": {"a": 16.829, "b": 4.684, "c": 11.629, "beta": 120.82}, "sites": [["Ba", "4i", 0.1702, 0, 0.2629], ["Ba", "4i", 0.4201, 0, 0.1006], ["Rh", "2a", 0, 0, 0], ["I", "4i", 0.2015, 0, 0.8017], ["I", "4i", 0.3909, 0, 0.5733]], "relaxed_in": "r²SCAN+rVV10", "starting_structure": "a calculated one from the Alexandria database"}, "values": {"filled_shells": {"Ba 5p": {"electrons_per_atom": 6.0, "centre_eV": -14.61, "lower_mark_eV": -15.3, "upper_mark_eV": -14.1}, "Rh 4d": {"electrons_per_atom": 9.1, "centre_eV": -1.96, "lower_mark_eV": -2.2, "upper_mark_eV": -1.7}, "I 5p": {"electrons_per_atom": 5.7, "centre_eV": -4.62, "lower_mark_eV": -5.2, "upper_mark_eV": -4.0}}, "states_at_the_fermi_level_per_eV_per_atom": 0.32, "mean_states_per_eV_per_atom_in_ranges_from_the_fermi_level": {"−1.5 to 0 eV": 0.12, "−0.3 to 0 eV": 0.37, "0 to 0.3 eV": 0.32, "0 to 1.5 eV": 0.62}, "shares_at_the_fermi_level_percent": {"Ba 5d": 71, "I 5p": 4, "Rh 4d": 2, "the rest": 23}, "states_at_the_fermi_level_per_eV_per_atom_of_its_element": {"Ba 5d": 0.52, "Rh 4d": 0.052, "I 5p": 0.03}}, "ground_state": {"method": "r²SCAN+rVV10", "program": "our DFT code", "energy_above_hull_meV_per_atom": 15, "magnetic_order": "none"}, "notes_on_the_results": {"notes": ["Within 1.5 eV of the Fermi level the density of states, per eV and atom and averaged over about 0.1 eV, is highest (1.02) at +0.70 eV. It stays above half of that from +0.38 to +0.88 eV. Unaveraged, it is under 0.002, as in a gap or a very light band, from about −1.29 to −0.29 eV."]}, "run_times": {"this_property": ["Our DFT code, r²SCAN+rVV10 single point with density of states, 2 runs (9 atoms, 8×8×8 k-mesh, 15×15×15 k-mesh for the density of states): 3.5 to 8.6 min each on 16 vCPUs (Intel Xeon).", "Of these, the runs added for the analysis of the shells (methods run: r²SCAN+rVV10) used 56 vCPU-minutes.", "Of these, the runs added for the analysis of the Fermi level (methods run: r²SCAN+rVV10) used 2.3 vCPU-hours.", "A calculation may also rest on runs that weren't added for it."]}}